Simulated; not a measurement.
{"formula": "Sr2Bi2Ti2OF2", "space_group": "I4/mmm", "property": "relaxed structure and formation energy", "method": {"name": "r²SCAN", "program": "our DFT code", "known_error": "On oxides and halides in our tests, it missed measured formation enthalpies by 0.07 eV per atom and volumes by 1% on average. Its competing phases and elements may have used any of our builds. Put on one zero, their energies agreed within 0.13 meV per atom in nine of ten, but about one magnetic run in fifty ended in another state."}, "notes": ["A learned potential took the relaxation's first steps, and DFT finished it. No distortion of lower symmetry was looked for, except any that an order of spins or orbitals brings, so the crystal may be unstable against one.", "The hull is built from a list of measured and predicted phases of these elements, in the same method. Most of those were relaxed by a learned potential and then loosely by DFT, which in a few left the potential's cell as it was.", "In our tests the cohesive energies of 22 transition metals missed by 0.4 eV per atom on average, and a compound carries its elements' errors in proportion.", "Without spin–orbit coupling, which lowers free atoms of Tl, Pb, Bi and Po, the cohesive energy is too high.", "Our list of phases has no other structure of this formula, so none was compared.", "Without a U, r²SCAN can turn an insulating oxide or halide with moments into a metal.", "r²SCAN can give a metal moments that are too large, or that the real one lacks, and can choose the wrong order."], "caution": "Some of these results are doubtful; see the notes after them.", "structure": {"cell": {"a": 4.135, "c": 21.483}, "sites": [["Sr", "4e", 0, 0, 0.1856], ["Bi", "4e", 0, 0, 0.4022], ["Ti", "4c", 0, 0.5, 0], ["O", "2a", 0, 0, 0], ["F", "4d", 0, 0.5, 0.25]], "relaxed_in": "r²SCAN", "before_relaxation": {"source": "a calculated one from the Materials Project", "space_group": "I4/mmm", "cell": {"a": 4.125, "c": 22.068}, "sites": [["Sr", "4e", 0, 0, 0.1856], ["Bi", "4e", 0, 0, 0.4027], ["Ti", "4c", 0, 0.5, 0], ["O", "2a", 0, 0, 0], ["F", "4d", 0, 0.5, 0.25]]}}, "values": {"formation_energy_eV_per_atom": -2.36, "energy_above_hull_meV_per_atom": 0, "cohesive_energy_eV_per_atom": 4.82, "band_gap_eV": 0.0, "states_at_fermi_level_per_eV_per_atom": 0.06, "unenhanced_sommerfeld_coefficient_mJ_per_K2_per_mol_of_atoms": 0.15, "density_g_per_cm3": 6.72, "volume_Å3_per_atom": 20.41, "magnetic_order": "antiferromagnetic", "kind_of_order_is_decided_in_this_method": true, "net_moment_μB_per_formula_unit": 0.0, "formation_energy_with_spin_orbit_eV_per_atom": -2.349, "band_gap_with_spin_orbit_eV": 0.0, "states_at_fermi_level_with_spin_orbit_per_eV_per_atom": null, "dimensions_of_bonding": 3, "is_polar": false, "nearest_neighbours_Å": {"Ti–O": 2.07, "Sr–F": 2.49, "Bi–Ti": 2.95}, "neighbours": {"Sr": "4 F at 2.49 Å and 4 Bi at 3.48 Å", "Bi": "4 Ti at 2.95 Å and 4 Sr at 3.48 Å", "Ti": "2 O at 2.07 Å (180° apart), 4 Ti at 2.92 Å and 4 Bi at 2.95 Å", "O": "4 Ti at 2.07 Å [OTi₄ square]", "F": "4 Sr at 2.49 Å [FSr₄ tetrahedron]"}, "lowest_mixture_of_other_formulas": [{"formula": "Sr3BiF4", "space_group": "P4/mmm", "share_of_atoms": 0.444, "formation_energy_eV_per_atom": -3.441, "structure_is_from": "our own calculations"}, {"formula": "SrTi3Bi4", "space_group": "Fmmm", "share_of_atoms": 0.296, "formation_energy_eV_per_atom": -0.492, "structure_is_by_analogy": true}, {"formula": "TiO", "space_group": "P-62m", "share_of_atoms": 0.222, "formation_energy_eV_per_atom": -2.804, "structure_is_from": "the Materials Project"}, {"formula": "SrBi", "space_group": "P-62m", "share_of_atoms": 0.037, "formation_energy_eV_per_atom": -1.019, "structure_is_by_analogy": true}], "energy_above_that_mixture_meV_per_atom": -24}, "notes_on_the_results": {"notes": ["The values with spin–orbit coupling rest on a further run, with no atom moved and the spins started along c. All the others leave it out. In our tests on six compounds, our DFT code and VASP differed by 0.01 eV per atom on average in the coupling's effect on the formation energy. The states vary steeply with energy near the Fermi level, so their average can be far from the density at that level itself.", "The states at the Fermi level are averaged over about 0.1 eV. Its bands overlap so little that this average may be what gives it most of them, so they and the Sommerfeld coefficient are only rough.", "Through its 4 F, Sr shares edges with 4 Sr, and corners with 4 Sr (Sr–F–Sr 112°). That count leaves out Bi, Ti and O.", "The formation energy is relative to fcc Sr (ferromagnetic in r²SCAN, unlike the real metal; the moments lower that metal by about 8 meV per Sr atom), rhombohedral Bi, ω-Ti (lower in r²SCAN than its usual form), O₂ molecules and F₂ molecules.", "The relaxed crystal is itself among the listed phases, one from the Materials Project, and the Materials Project or the COD lists a sample in its space group.", "In its magnetic order, a distortion strains the crystal by up to 0.8% and shifts atoms by up to 0.06 Å, which is averaged out in the structure that is given. Before that averaging, half of Ti has 2 O at 2.04 and 2.07 Å and half has 2 O at 2.08 Å.", "It has no gap, as the valence and conduction bands overlap, by at least 0.05 eV.", "With spin–orbit coupling it has no gap, as the valence and conduction bands touch. Without it there is none, as they overlap by at least 0.05 eV."]}, "run_times": {"relaxation_and_ground_state": ["Our DFT code, r²SCAN single point, 5 runs (9 atoms): from 7 s (256 k-points, light settings) to 18 s (256 k-points, spin-polarised, light settings) on 4 vCPUs (AMD EPYC), summing to 66 s.", "Our DFT code, r²SCAN single point, 11 runs (spin-polarised): from 8 s (18 atoms, 128 k-points, light settings) to 31 s (18 atoms, 240 k-points) on 16 vCPUs (AMD EPYC), summing to 3.3 min.", "Our DFT code, r²SCAN relaxation, 4 runs (spin-polarised): from 15 s (9 atoms, 243 k-points, 4 steps) to 37 s (18 atoms, 120 k-points, 6 steps) on 16 vCPUs (AMD EPYC), summing to 91 s.", "Our DFT code, r²SCAN single point with band energies, 3 runs (18 atoms, 240 k-points, spin-polarised): from 56 s (bands at 26 k-points) to 1.8 min (bands at 180 k-points) on 16 vCPUs (AMD EPYC), summing to 3.9 min.", "Our DFT code, r²SCAN single point with density of states (18 atoms, 80 k-points, 640-point k-mesh for the density of states, spin-polarised): 65 s on 16 vCPUs (AMD EPYC).", "Our DFT code, r²SCAN+SOC single point with density of states (18 atoms, 80 k-points, 640-point k-mesh for the density of states): 17 min on 16 vCPUs (AMD EPYC).", "Our DFT code, r²SCAN+SOC single point with band energies (18 atoms, 80 k-points, bands at 11 k-points): 8.1 min on 16 vCPUs (AMD EPYC).", "Together these used 9.5 vCPU-hours."]}}